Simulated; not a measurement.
{"formula": "LaOs2Al2B", "space_group": "P4/mmm", "property": "electric field gradients and quadrupole couplings", "method": {"name": "r²SCAN", "program": "dft", "known_error": "These runs use's own PAW data, which differ from the ground state's."}, "notes": ["The gradients are for atoms at rest. Vzz is the tensor's principal value of largest size. A coupling is the size of eQVzz/h, for the isotope's tabulated quadrupole moment Q (Stone, IAEA, INDC(NDS)-0833, 2021).", "Spin–orbit coupling is left out, which can move the gradients at and beside Os. In our tests it moved some heavy elements' by next to nothing, and Bi's in Bi₂Se₃ by over half.", "We haven't compared a gradient at Os with measurement, so the known error doesn't cover it."], "caution": "Some of these results are doubtful; see the notes after them.", "structure": {"cell": {"a": 4.231, "c": 5.655}, "sites": [["La", "1a", 0, 0, 0], ["Os", "2e", 0, 0.5, 0.5], ["Al", "2h", 0.5, 0.5, 0.2447], ["B", "1b", 0, 0, 0.5]], "relaxed_in": "r²SCAN", "starting_structure": "a calculated one from the Open Quantum Materials Database"}, "values": {"sites": {"La": {"Vzz_1e21_V_per_m2": -14.4, "asymmetry": 0.0, "isotope": "139La", "quadrupole_coupling_size_MHz": 71.8, "highest_NQR_line_MHz": 15.4}, "Os": {"Vzz_1e21_V_per_m2": -20.6, "asymmetry": 0.71, "Vzz_axis": "at right angles to c (towards a neighbouring B)", "isotope": "189Os", "quadrupole_coupling_size_MHz": 428, "highest_NQR_line_MHz": 231}, "Al": {"Vzz_1e21_V_per_m2": -0.49, "asymmetry": 0.0, "isotope": "27Al", "quadrupole_coupling_size_MHz": 1.75, "highest_NQR_line_MHz": 0.524}, "B": {"Vzz_1e21_V_per_m2": 1.85, "asymmetry": 0.0, "isotope": "11B", "quadrupole_coupling_size_MHz": 1.81, "highest_NQR_line_MHz": 0.907}}}, "ground_state": {"method": "r²SCAN", "program": "dft", "energy_above_hull_meV_per_atom": 0, "magnetic_order": "none"}, "notes_on_the_results": {"notes": ["By Löwdin's projections in the DFT code, Os's d orbitals hold 7.11 electrons, and dxy + dx²−y² − (dxz + dyz)/2 − dz² is +0.35, with z along the axis of Vzz. These counts move charge from anions to cations, so they compare only between sites with like neighbours, and to about 0.03 electron. A positive imbalance makes Vzz more positive, but uneven p orbitals, which aren't counted, often outweigh it.", "At La, Al and B, a coarser mesh of k-points may change the gradient by up to a quarter, or by 0.04 × 10²¹ V/m² where it is small."]}, "run_times": {"this_property": ["r²SCAN single point with electric field gradients (6 atoms, 3,920 k-points): 47 s on 4 vCPUs (Intel Xeon).", "r²SCAN single point with electric field gradients on a coarser k-mesh as a check (6 atoms, 1,792 k-points): 22 s on 4 vCPUs (Intel Xeon).", "r²SCAN single point (6 atoms, 864 k-points): 10 s on 4 vCPUs (AMD EPYC).", "Together these used 5.3 vCPU-minutes."]}}